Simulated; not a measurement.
{"property": "binding of a point defect to a dislocation", "host": "BP", "host_structure": "zinc-blende", "dislocation": "30° Shockley partial", "burgers_vector": "1/6⟨112⟩, 1.85 Å long", "line": "⟨110⟩", "glide_plane": "{111}", "core": "P core", "form": "glide set, with its core atoms paired along the line", "defect": "Se in place of P", "series": ["Substitutes for P, and its vacancy, at the 30° Shockley partial (P core) in BP, by defect", "Se in place of P at the dislocations of BP, by dislocation"], "definition": "The defect's energy in the perfect crystal less that at its best place found at the core, each over the same cell without it, so that a positive value means attraction. The defect is defined by the atoms added and removed, and may take any shape. The main value has the Fermi level at the middle of each method's own gap, and on each side the charge that HSE06 makes stable there, among those found. The cores' own bands keep their filling.", "cell": "A periodic cell of 576 atoms, 12.8 Å long along the line, has two straight dislocations of opposite sign, joined by a ribbon of intrinsic stacking fault. Each lies 15 Å from the nearest other, and the cell was strained to cancel its mean stress, except along the line. The two cores are chemically unlike, and can carry opposite charges, which shifts each one's electrostatic potential. One dislocation takes the defect.", "method": "Plane-wave PAW DFT in our DFT code, at 0 K, with no vibrations or spin–orbit coupling. Every run has a cutoff of 330 eV (the middle of its fade, and below the program's default for many elements) and Gaussian smearing of 0.01 eV. r²SCAN relaxed the structures, at its own lattice. The values in HSE06 and a dielectric-dependent r²SCAN hybrid (11.4% exact exchange, which is 1/ε∞ in r²SCAN) are single points on those. Each supercell's energy follows our DFT code's search for lower electronic states, magnetic ones included. The reference is a perfect supercell of 576 atoms with the same length along the line. Forces are under 0.02 eV/Å, at the k-point (¼, ¼, ¼). Charged cells have Kumagai and Oba's correction, with r²SCAN's static permittivity (a mean of 8.8), and the two cells are aligned by the potential at the atoms farthest from the cores. A charge counts only where our own test finds its carriers bound to the defect, and not spread through the cell or along a core. A carrier that only a hybrid's own relaxation would trap is missed.", "search": "At the core the learned potential PET-MAD made 62 relaxations, from unlike sites and from random leaps. At each charge of the main search another learned potential relaxed 41 starts. DFT relaxed 21 structures: the lowest of those and some sites picked for their strain or bonding, and at other charges its own lowest and some with a bond opened, and some for their likeness to the crystal's best. The perfect crystal was searched likewise, with 3 in DFT.", "known_errors": "This kind of calculation missed its small check against measurements. In Si, r²SCAN binds neutral O 44% and neutral B 90% more strongly than measured, and neutral Au 53% more weakly, though measurements average over sites. A weaker check of sites, mostly against images of nitride alloys, passed with 9 of 10: in eight cases in GaN, AlN and diamond (four from one experiment) r²SCAN puts the solute on the observed side of the core, as its size alone would, and in GaN it picks the dislocation that gathers more Al, but not the one that gathers more Mg. Binding energies in other hosts, and the charge levels, are unchecked. In 15 repeats, a cell with 1.8 times the atoms changed r²SCAN's binding by 0.025 eV (3%) on average, and by up to 0.08 eV (20%) for a charged dopant in GaAs. In 5, a longer line changed it by 0.016 eV (1%) on average. In 29 random cases, two searches from different seeds, one twice as wide and neither with exchanges of atoms, gave main values within 0.05 eV in 25. For a vacancy and an interstitial in SiC they differed by 0.6 and 0.7 eV (19 and 66%). In 6 cases the energy at some charge differed by over 0.1 eV, so the other charges and the levels are less sure. On 67 bindings in 14 semiconductors, r²SCAN in VASP differed by 0.024 eV (2%) on average, and at most by 0.18 eV (43%), for Cu in InP. That leaves out five in which VASP ended in another spin state, and those in which it gave no value. In 58 tests of r²SCAN, PBEsol and RPBE on small cells, these settings gave forces within 0.5% of those at 600 eV with the default cores.", "doubts": ["A charged defect's binding here includes the electrostatic potential of a charged line, which depends on the distance to the other core, and in a real crystal on its screening."], "charge": {"at_the_core": -1, "in_the_perfect_crystal": 1}, "binding_energy_eV": {"r²SCAN": 0.7, "HSE06": 0.53, "dielectric-dependent r²SCAN hybrid": 0.66}, "agreement": "All find attraction. They span 0.17 eV, or 27% of their mean size.", "second_code": {"about": "r²SCAN single points on the same structures and k-points, in VASP at 520 eV with its own PAW files and from the same starting moments, with the charge +1 on both sides.", "binding_eV": {"VASP": -0.03, "our DFT code": -0.03}}, "by_charge": {"+1": {"r²SCAN at the core": "4 B at 2.10–2.18 Å, 0.0 μB", "r²SCAN in the perfect crystal": "4 B at 2.07–2.08 Å, 0.0 μB", "binding_eV": {"r²SCAN": -0.03, "HSE06": -0.06}}, "0": {"r²SCAN at the core": "3 B at 2.00–2.03 Å, 1.0 μB", "r²SCAN in the perfect crystal": "leaves electrons in a band"}, "−1": {"r²SCAN at the core": "3 B at 2.00–2.03 Å, 0.0 μB", "r²SCAN in the perfect crystal": "leaves electrons in a band"}, "−3": {"r²SCAN at the core": "leaves electrons in a band", "r²SCAN in the perfect crystal": "not calculated"}}, "charge_levels": {"about": "Transitions between the charges that count, in eV above the perfect crystal's valence edge, so with no shallow, hydrogen-like ones. HSE06 has only the charges that r²SCAN makes stable, or nearly so, in or near its gap, at the core or in the crystal. The core's are given only within the window in which the clean core stays neutral, as judged by the clean array's bands and by opening a bond to trap two carriers.", "r²SCAN": {"crystal's_gap": 1.42, "in_the_perfect_crystal": "none found", "window": [0.15, 1.15], "at_the_core": {"+1/0": 0.3, "0/−1": 0.39}, "binding_eV_with_the_Fermi_level_at_the_window's_ends": [-0.03, 1.58]}, "HSE06": {"crystal's_gap": 1.96, "in_the_perfect_crystal": "none found", "window": [0.16, 1.68], "at_the_core": {"+1/−1": 0.69}, "binding_eV_with_the_Fermi_level_at_the_window's_ends": [-0.06, 1.92]}}, "by_place": {"about": "r²SCAN's binding at each unlike place that it relaxed, with the charge +1 there and in the perfect crystal. It leaves out 1 where the defect didn't hold that charge or the other dislocation changed, which may be lower.", "columns": ["x from the core's middle (Å)", "y", "the clean site's volume (% over the crystal's)", "nearest atoms", "binding (eV)"], "rows": [[-8.9, 7.2, 0.0, "4 B at 2.07–2.08 Å", 0.02, "between the dislocations"], [-1.5, 1.9, 6.7, "4 B at 2.10–2.18 Å", -0.03], [-1.5, 1.9, 5.8, "4 B at 2.08–2.20 Å", -0.04], [1.4, 1.9, 4.8, "4 B at 2.02–2.25 Å", -0.06], [2.5, -0.7, 0.6, "4 B at 2.07–2.10 Å", -0.29], [0.8, -3.4, -0.4, "4 B at 2.03–2.10 Å", -0.33], [-0.1, -0.9, 9.4, "3 B at 2.00–2.05 Å", -0.38], [-0.1, -0.9, 10.0, "3 B at 2.00–2.04 Å", -0.39], [0.9, -3.5, -5.1, "4 B at 2.01–2.07 Å", -0.41]]}, "structures_in_r²SCAN": {"about": "Of the main states. Atoms are given in Å from the guest, with z along the line, and at the core y normal to {111}. The crystal's nearest neighbours are 1.96 Å apart. A Löwdin charge depends on its basis, and suits only a comparison of the two places.", "clean_core": {"period_ang": 6.42, "in_6.42_ang_of_line": {"rings_of_3_4_5_or_7_atoms": {"5": 3}, "atoms_without_their_four_usual_neighbours": {"P bonded to 3 B and 1 P": 2}}, "shortest_and_longest_bonds_ang": {"B–P": [1.9, 2.08], "P–P": [2.35, 2.35]}, "least_and_greatest_bond_angle_deg": [92, 123]}, "at_the_core": {"ang_from_the_core's_middle": 0.9, "side": "the extra half-plane's (compressed)", "clean_site's_Voronoi_volume_percent_over_the_crystal's": 9.4, "clean_site's_neighbours": {"B": 3, "P": 1}, "electron's_potential_energy_at_the_clean_site_over_the_far_atoms'_eV": -0.73, "nearest_atoms": "3 B at 2.00–2.03 Å", "ang_off_its_site": 0.76, "host_atoms_that_moved_over_0.3_bonds": 1, "Lowdin_charge_e": 0.44, "moment_added_to_the_cell_muB": 0.0, "charge_correction_eV": 0.11, "atoms": ["Se 0.00 0.00 0.00", "B 1.82 0.83 0.03", "B 0.03 -1.99 0.30", "B -1.73 0.84 0.65", "P -2.62 0.16 -1.02", "P 0.94 -2.55 -1.35", "P 2.68 0.15 -1.58", "P 2.65 0.15 1.67", "P -1.82 -2.53 0.44", "P 1.53 2.76 -0.27", "B -1.62 0.80 -2.63", "P -1.43 2.78 0.94", "P 0.93 -2.52 1.91", "P 0.04 -0.04 -3.32", "P -2.61 0.15 2.24", "B -2.70 -1.83 -1.13", "B 0.03 -1.93 -2.94"]}, "in_the_perfect_crystal": {"nearest_atoms": "4 B at 2.07–2.08 Å", "ang_off_its_site": 0.0, "host_atoms_that_moved_over_0.3_bonds": 0, "Lowdin_charge_e": 0.76, "moment_added_to_the_cell_muB": 0.0, "charge_correction_eV": 0.1, "atoms": ["Se 0.00 0.00 0.00", "B -0.98 0.69 -1.69", "B -0.98 0.69 1.69", "B 0.00 -2.08 0.00", "B 1.96 0.69 0.00", "P 0.01 0.00 -3.23", "P 0.01 0.00 3.23", "P -0.93 2.65 -1.61", "P -2.80 0.00 1.61", "P -0.93 2.65 1.61", "P 0.94 -2.64 1.62", "P 0.94 -2.64 -1.62", "P -2.80 0.00 -1.61", "P 2.80 0.00 1.62", "P 1.86 2.65 0.00", "P 2.80 0.00 -1.62", "P -1.87 -2.64 0.00"]}}, "run_times": ["r²SCAN relaxation of the host alone in the dipole's cell, with a search for lower electronic states, in our DFT code (576 atoms): 23 s on one H100.", "a search of a defect's sites and shapes, with the learned potential PET-MAD, 2 runs (576 atoms): 264 to 343 s each on 16 vCPUs (AMD EPYC 9755).", "r²SCAN relaxation of the defect in the dipole's cell, with a search for lower electronic states, in our DFT code, 21 runs (576 atoms): 20 to 77 s each on one H100.", "relaxations with a learned potential, and not DFT, 7 runs (576 atoms): 4 to 8 s each on one shared H100.", "r²SCAN relaxation of the host after the guest has left, in the dipole's cell, with a search for lower electronic states, in our DFT code, 2 runs (576 atoms): 19 to 21 s each on one H100.", "HSE06 single point of the defect in the dipole's cell, with a search for lower electronic states, in our DFT code, 3 runs (576 atoms): 36 to 37 s each on one H100.", "HSE06 single point of the host alone in the dipole's cell, with a search for lower electronic states, in our DFT code (576 atoms): 33 s on one H100.", "r²SCAN relaxation of carriers that the clean core traps, in the dipole's cell, with a search for lower electronic states, in our DFT code, 2 runs (576 atoms): 20 to 26 s each on one H100.", "HSE06 single point of carriers that the clean core traps, in the dipole's cell, with a search for lower electronic states, in our DFT code (576 atoms): 36 s on one H100.", "dielectric-dependent r²SCAN hybrid single point of the defect in the dipole's cell, with a search for lower electronic states, in our DFT code (576 atoms): 44 s on one H100.", "dielectric-dependent r²SCAN hybrid single point of the host alone in the dipole's cell, with a search for lower electronic states, in our DFT code (576 atoms): 44 s on one H100.", "r²SCAN relaxation of the host alone in the perfect supercell, with a search for lower electronic states, in our DFT code (576 atoms): 20 s on one H100.", "r²SCAN relaxation of the defect in the perfect supercell, with a search for lower electronic states, in our DFT code, 3 runs (576 atoms): 19 to 36 s each on one H100.", "HSE06 single point of the defect in the perfect supercell, with a search for lower electronic states, in our DFT code (576 atoms): 36 s on one H100.", "HSE06 single point of the host alone in the perfect supercell, with a search for lower electronic states, in our DFT code (576 atoms): 32 s on one H100.", "dielectric-dependent r²SCAN hybrid single point of the defect in the perfect supercell, with a search for lower electronic states, in our DFT code (576 atoms): 44 s on one H100.", "dielectric-dependent r²SCAN hybrid single point of the host alone in the perfect supercell, with a search for lower electronic states, in our DFT code (576 atoms): 41 s on one H100."]}